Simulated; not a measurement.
{"formula": "SiO2", "space_group": "P6_322", "property": "electronic permittivity and Born charges", "method": {"name": "HSE06 perturbation theory, with the ions held, on the structure from r²SCAN", "program": "dft", "known_error": "In our tests of HSE06 on 19 crystals without moments, the electronic permittivity was typically 2% from the measured one, and at worst 35% too low."}, "notes": ["The indices and the reflectance, at normal incidence, hold well below the gap and above the vibrations, and the polarisability is by Clausius and Mossotti's relation. A single permittivity is a mean over directions, and the single index and the reflectance follow from the mean electronic permittivity. The principal indices are listed lowest first, and the birefringence is their spread.", "Tensors have x along a and y in the plane of a and b, and a Born tensor is that of the atom at its site's listed position, with a row for each direction of the field. An element's sites are numbered in the structure's order.", "The structure's stability wasn't tested in HSE06.", "The remaining notes are on the crystal's structure and ground state.", "The gap in r²SCAN is typically 20 to 30% too narrow, by our tests."], "caution": "The crystal's structure or ground state is in some doubt; see the notes after the results.", "values": {"electronic_permittivity": 2.06, "refractive_index": 1.44, "principal_refractive_indices": [1.434, 1.434, 1.438], "birefringence": 0.004, "reflectance_below_the_gap": 0.032, "electronic_polarisability_Å3_per_formula_unit": 2.93, "electronic_permittivity_tensor": [[2.06, 0, 0], [0, 2.06, 0], [0, 0, 2.07]], "born_charges_e": [{"site": "Si", "mean": 3.4, "tensor": [[3.35, 0.29, 0], [-0.29, 3.35, 0], [0, 0, 3.48]]}, {"site": "O1", "mean": -1.75, "tensor": [[-1.02, 0, 0], [0, -1.02, 0], [0, 0, -3.2]]}, {"site": "O2", "mean": -1.68, "tensor": [[-1.09, 0, 0], [0, -2.7, 0.59], [0, 0.62, -1.25]]}]}, "measured": ["Measured on SiO2 (amorphous): electronic permittivity 2.25.", "Measured on SiO2 (phase not stated): electronic permittivity 2.3 (square of refractive index).", "Measured on SiO2 (phase not stated): electronic permittivity 2.3 (from n squared).", "Measured on SiO2 (amorphous): refractive index 1.46 (glass).", "Measured on SiO2 (amorphous): refractive index 1.458 (visible).", "Measured on SiO2 (amorphous): refractive index 1.46 (infrared).", "Measured on SiO2 (quartz, P3121): size of the birefringence 0.009 (amethyst quartz).", "Measured on SiO2 (quartz, P3121): size of the birefringence 0.009 (approximate value)."], "structure": {"cell": {"a": 5.035, "c": 8.565}, "sites": [["Si", "4f", "1/3", "2/3", 0.063], ["O", "2c", "1/3", "2/3", 0.25], ["O", "6g", 0.4129, 0, 0]], "relaxed_in": "r²SCAN", "starting_structure": "a calculated one from the Materials Project"}, "ground_state": {"method": "r²SCAN", "program": "dft", "energy_above_hull_meV_per_atom": 13, "magnetic_order": "none"}, "notes_on_the_results": {"notes": ["The remaining notes are on the crystal's structure and ground state.", "The crystal lies 13 meV per atom above another structure of this formula, a measured one (COD 9005017) in space group P3_221."]}, "run_times": {"this_property": ["HSE06 single point (12 atoms, 18 k-points): 7 s on 16 vCPUs (AMD EPYC).", "HSE06 DFPT permittivity and Born charges with their ground state (12 atoms, 18 k-points, 32-point k-mesh for the field's response in a reduced basis, 18-point k-mesh for the exact exchange in that response): 7.2 min on 16 vCPUs (AMD EPYC).", "Together these used 2.0 vCPU-hours."]}}